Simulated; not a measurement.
{"formula": "C14H10Ag2N2O9", "space_group": "C2/c", "property": "spin–orbit splittings at the band edges", "method": {"name": "r²SCAN with spin–orbit coupling", "program": "dft", "known_error": "In our tests on 11 semiconductors with no atom heavier than tellurium, r²SCAN's split-off energies were typically 5% under the measured ones (in Carrier and Wei, arXiv:cond-mat/0403409), while its gaps are usually too narrow, and its spin splittings have had only one test against measurement (Sakano et al., arXiv:1205.3005)."}, "notes": ["The bands, and so the gap, were made self-consistent with spin–orbit coupling, with no atom moved.", "The crystal has an inversion, which with time reversal keeps every level twofold, so no band's spins are split.", "Coordinates of k are in the reciprocal axes of the conventional cell.", "The remaining notes are on the crystal's structure and ground state.", "r²SCAN+rVV10 puts Cu's and Ag's filled d levels too high, so such a compound's gap is typically 0.6 to 1.1 eV too narrow, and can close."], "caution": "The crystal's structure or ground state is in some doubt; see the notes after the results.", "values": {"r²SCAN_gap_without_the_coupling_eV": 2.18, "r²SCAN_gap_with_the_coupling_eV": 2.12, "valence_top_at": "near k = (0.17, 0.5, 0)", "conduction_bottom_at": "near k = (0.67, 0, −0.08)", "valence_spin_splitting_meV": 0, "valence_spin_splitting_coefficient_α_eV_Å": 0, "conduction_spin_splitting_meV": 0, "conduction_spin_splitting_coefficient_α_eV_Å": 0}, "structure": {"cell": {"a": 19.416, "b": 6.661, "c": 11.864, "beta": 104.99}, "sites": [["Ag", "4a", 0, 0, 0], ["Ag", "4e", 0, 0.1268, 0.25], ["C", "8f", 0.0724, 0.3867, 0.4892], ["C", "8f", 0.1098, 0.4248, 0.0398], ["C", "8f", 0.1131, 0.3694, 0.1546], ["C", "8f", 0.1425, 0.1864, 0.1978], ["C", "8f", 0.1394, 0.3007, 0.97], ["C", "8f", 0.1696, 0.0633, 0.125], ["C", "8f", 0.17, 0.1186, 0.0124], ["O", "4e", 0, 0.792, 0.25], ["O", "8f", 0.0494, 0.2759, 0.5594], ["O", "8f", 0.0649, 0.3518, 0.3833], ["O", "8f", 0.1969, 0.1809, 0.7673], ["O", "8f", 0.2236, 0.2375, 0.604], ["N", "8f", 0.199, 0.1318, 0.6686], ["H", "8f", -0.0152, 0.2891, 0.8071], ["H", "8f", 0.0926, 0.4676, 0.2107], ["H", "8f", 0.1463, 0.1424, 0.2869], ["H", "8f", 0.1381, 0.3468, 0.8823], ["H", "8f", 0.194, 0.0214, 0.9601]], "relaxed_in": "r²SCAN+rVV10", "starting_structure": "a measured one from the Crystallography Open Database"}, "ground_state": {"method": "r²SCAN+rVV10", "program": "dft", "energy_above_hull_meV_per_atom": 392, "magnetic_order": "none"}, "notes_on_the_results": {"notes": ["Without the coupling, neither edge is a threefold level that lies clear of the other bands, so no split-off energy is given.", "The remaining notes are on the crystal's structure and ground state.", "Its volume ends 8% smaller and its cell's a ends 8% shorter than in the measured structure from which it began. The calculation leaves out thermal and zero-point expansion."]}, "run_times": {"this_property": ["r²SCAN single point, 2 runs (74 atoms): 11 s (16 k-points) and 24 s (72 k-points) on 16 vCPUs (AMD EPYC).", "r²SCAN single point with band energies, 2 runs (74 atoms, 16 k-points): 17 s (bands at 22 k-points) and 29 s (bands at 52 k-points) on 16 vCPUs (AMD EPYC).", "r²SCAN+SOC single point with band energies (74 atoms, 16 k-points, with a search for the band edges over many further k-points): 53 s on 16 vCPUs (AMD EPYC).", "Together these used 36 vCPU-minutes."]}}